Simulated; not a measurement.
{"formula": "Sc3Ir2Ga4", "space_group": "C2/m", "property": "Mössbauer parameters", "of": {"nucleus": "193Ir"}, "method": {"name": "r²SCAN", "program": "dft", "known_error": "These runs use's own PAW data, which differ from the ground state's."}, "notes": ["Spin–orbit coupling is left out, which can move the gradients at and beside Ir. In our tests it moved some heavy elements' by next to nothing, and Bi's in Bi₂Se₃ by over half."], "values": {"sites": {"Ir": {"isomer_shift_mm_per_s": 0.58, "quadrupole_splitting_mm_per_s": 4.38, "Vzz_1e21_V_per_m2": 28.1, "asymmetry": 0.26, "Vzz_axis": "towards a neighbouring Ga"}}}, "structure": {"cell": {"a": 9.893, "b": 4.4, "c": 8.056, "beta": 119.12}, "sites": [["Sc", "2a", 0, 0, 0], ["Sc", "4i", 0.3325, 0, 0.339], ["Ir", "4i", 0.3944, 0, 0.7264], ["Ga", "4i", 0.0797, 0, 0.4087], ["Ga", "4i", 0.3132, 0, 0.9771]], "relaxed_in": "r²SCAN", "starting_structure": "a calculated one from the Alexandria database"}, "ground_state": {"method": "r²SCAN", "program": "dft", "energy_above_hull_meV_per_atom": 33, "magnetic_order": "none"}, "notes_on_the_results": {"notes": ["The parameters are for atoms at rest. Velocities are for the γ ray of 73 keV. The splitting has the sign of eQVzz, for the ground level's tabulated quadrupole moment Q of +751 mb (Stone, IAEA, INDC(NDS)-0833, 2021).", "By Löwdin's projections in the DFT code, Ir's d orbitals hold 8.08 electrons, and dxy + dx²−y² − (dxz + dyz)/2 − dz² is +0.04, with z along the axis of Vzz. These counts move charge from anions to cations, so they compare only between sites with like neighbours, and to about 0.03 electron. A positive imbalance makes Vzz more positive, but uneven p orbitals, which aren't counted, often outweigh it.", "The isomer shift is against Ir metal, from the density at the nucleus by a straight line that is fitted to the measured shifts of 7 sites. So few sites make the known error itself unsure, and five of them are complex ions, which we calculated in salts of our own choice."]}, "run_times": {"this_property": ["r²SCAN single point with electric field gradients (9 atoms, 3,000 k-points): 32 s on 16 vCPUs (Intel Xeon).", "r²SCAN single point with electric field gradients on a coarser k-mesh as a check (9 atoms, 1,344 k-points): 48 s on 4 vCPUs (Intel Xeon).", "r²SCAN single point (9 atoms, 576 k-points): 14 s on 16 vCPUs (AMD EPYC).", "Together these used 15 vCPU-minutes."]}}